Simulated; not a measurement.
{"formula": "BaAu2Bi4", "space_group": "P4_2/mnm", "property": "Bader charges", "method": {"name": "r²SCAN+rVV10, with Bader's analysis of the density", "program": "our DFT code", "known_error": "In our tests on over 100 crystals, our DFT code's and VASP's mean charges of an element differed by 0.01 e in the median, and by about 0.3 e at most, in perchlorates, where our DFT code's match a calculation with all the electrons."}, "notes": ["A Bader charge is not an oxidation state: in a salt it's usually smaller, and in an alloy it also counts how the atoms share the space.", "Our own script averages the atoms' charges, and gives any maximum of the density on a bond between two like atoms of a non-metal or metalloid to those atoms.", "Electrons between the atoms, as in an electride, count as an atom's unless the density has a maximum there.", "The values leave out spin–orbit coupling."], "caution": "The crystal's structure or ground state is in some doubt; see the notes after the results.", "structure": {"cell": {"a": 9.472, "c": 4.59}, "sites": [["Ba", "2a", 0, 0, 0], ["Au", "4f", 0.2869, 0.2869, 0], ["Bi", "8i", 0.1866, 0.5808, 0]], "relaxed_in": "r²SCAN+rVV10", "starting_structure": "a calculated one from the Alexandria database"}, "values": {"mean_charges_e": {"Ba": 1.31, "Au": -0.83, "Bi": 0.09}, "mean_basin_volumes_Å3": {"Ba": 28.7, "Au": 27.9, "Bi": 30.4}}, "ground_state": {"method": "r²SCAN+rVV10", "program": "our DFT code", "energy_above_hull_meV_per_atom": 68, "magnetic_order": "none"}, "notes_on_the_results": {"notes": ["The remaining notes are on the crystal's structure and ground state.", "Learned potentials relaxed some other structures of this formula and put them higher, and DFT didn't calculate them, so one may still be lower."]}, "run_times": {"this_property": ["Our DFT code, r²SCAN+rVV10 single point with Bader charges (14 atoms, 216 k-points): 10 s on 16 vCPUs (AMD EPYC)."]}}